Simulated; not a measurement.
{"formula": "TiW3N4", "space_group": "Pm-3m", "property": "plasma frequency and Fermi velocity", "method": {"name": "r²SCAN", "program": "The DFT code and BoltzTraP2 26.3.1", "known_error": "In our tests on 28 metals, its plasma frequencies missed the measured ones by 13% in the median and were mostly too high, most of all in the magnets Fe and FeSn, at 1.7 and 2.6 times the measured."}, "notes": ["BoltzTraP2 interpolated the bands from 650 irreducible k-points. The sums over the Fermi surface are at 300 K, without spin–orbit coupling. The plasma frequency is Drude's, unscreened. All electrons are taken to have one mean free path λ, which isn't calculated. Correlations that make electrons heavier are left out."], "structure": {"cell": {"a": 4.305}, "sites": [["Ti", "1a", 0, 0, 0], ["W", "3c", 0, 0.5, 0.5], ["N", "1b", 0.5, 0.5, 0.5], ["N", "3d", 0.5, 0, 0]], "relaxed_in": "r²SCAN", "starting_structure": "an ordered model of a disordered alloy, made by putting other elements into a structure from the Materials Project or the Crystallography Open Database and relaxing it with the learned potential PET-OMat"}, "values": {"plasma_frequency_eV": 8.57, "rms_fermi_velocity_1e5_m_per_s": 6.87, "resistivity_times_mean_free_path_1e-16_ohm_m2": 4.92}, "ground_state": {"method": "r²SCAN", "program": "dft", "energy_above_hull_meV_per_atom": 534, "magnetic_order": "none"}, "run_times": {"this_property": ["r²SCAN single point with band energies, 6 runs (8 atoms, 9×9×9 k-mesh): from 7 s (bands at 110 k-points) to 14 s (bands at 320 k-points) on 4 vCPUs (AMD EPYC), summing to 65 s.", "r²SCAN single point with band energies (8 atoms, 9×9×9 k-mesh, bands at 650 k-points): 6 s on 16 vCPUs (AMD EPYC).", "BoltzTraP2, band interpolation and Boltzmann transport, 4 runs (8 atoms, 8 bands): from 8 s (56 irreducible k-points) to 23 s (650 irreducible k-points) on 4 vCPUs (AMD EPYC), summing to 57 s.", "Together these used 9.7 vCPU-minutes."]}}